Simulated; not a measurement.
{"series": "on hydroxylated monoclinic HfO₂(001), with 7.6 bridging OH per nm²: Hf(NMe₂)₄ loses one NMe₂ after another, the first as it arrives from the gas", "what_changes": "the number of ligands already lost", "about": "These values are gathered from the members' own records, and the series may have further members that aren't given here. A pair of members is compared in the methods that have both. The methods disagree on it if two put it in opposite orders, each by more than any stated margin, and it's otherwise too close to tell if one is within that margin. Signs are counted likewise. A percentage is null where the mean size is within the margin. Agreement between methods doesn't show that they're right.", "quantities": [{"quantity": "the barrier from the lowest earlier minimum on the surface to the saddle, in eV", "methods_and_checks": ["Plane-wave PAW DFT on slabs in the DFT code, with no zero-point terms. A learned potential proposed the structures, r²SCAN+rVV10 converged them, and any other method is a single point on those. This sort of step missed our check against measurements. Against 4 measured apparent activation energies, of silanes with silica's OH and of water with Al–CH₃, with zero-point terms added, r²SCAN+rVV10 was off by 0.27 eV on average (31% of their mean size), and too low in 2. On the same structures the error was 0.26 eV (30%) in HSE06-D3(BJ), 0.28 eV (33%) in rev-vdW-DF2, 0.48 eV (56%) in RPBE. Of 5 differences over 0.3 eV between those cases, r²SCAN+rVV10 had the right sign in 3, and was off by 0.45 eV (55%) on average. One reference was measured in supercritical CO₂, and one is our slope through two measured rates. No barrier of a metal precursor, or on a nitride, was checked. As a rough test of energies, one molecule's ligand exchanges in r²SCAN+rVV10 released this share of a whole cycle's measured heat, which includes the film's condensation: 72% for Al₂O₃. RPBE has no dispersion term, so can put a state that dispersion binds, as it does a large adsorbed molecule, far too high. The methods' agreement is therefore also counted without it."], "members": [{"member": "0", "note": "Its own record lists a doubt. Its largest rise ends at a product far above its lowest.", "r²SCAN+rVV10": 0.1, "HSE06-D3(BJ)": 0.13, "rev-vdW-DF2": 0.02, "RPBE": 0.06, "ωB97M-V": 0.24}, {"member": "1", "r²SCAN+rVV10": 0.48, "HSE06-D3(BJ)": 0.48, "rev-vdW-DF2": 0.44, "RPBE": 0.44, "ωB97M-V": 0.59}, {"member": "2", "note": "Its own record lists a doubt. Its step draws two distant sites together, and its energies may be far lower at a closer pair.", "r²SCAN+rVV10": 0.8, "HSE06-D3(BJ)": 0.76, "rev-vdW-DF2": 0.6, "RPBE": 0.15, "ωB97M-V": 0.91}], "agreement": {"margin": 0.03, "all methods but RPBE": {"on_each_member's_sign": {"agree": 2, "disagree": 0, "too_close_to_tell": 1}, "on_each_pair's_order": {"agree": 3, "disagree": 0}}, "all methods": {"on_each_member's_sign": {"agree": 2, "disagree": 0, "too_close_to_tell": 1}, "on_each_pair's_order": {"agree": 2, "disagree": 1}}, "HSE06-D3(BJ) against r²SCAN+rVV10": {"on_each_member's_sign": {"agree": 3, "disagree": 0}, "on_each_pair's_order": {"agree": 3, "disagree": 0}, "mean_difference": -0.00333, "mean_absolute_difference_as_percent_of_the_mean_size": 5.1, "mean_absolute_difference_in_changes_between_members_as_percent_of_their_mean_size": 10.0}, "rev-vdW-DF2 against r²SCAN+rVV10": {"on_each_member's_sign": {"agree": 2, "disagree": 0, "too_close_to_tell": 1}, "on_each_pair's_order": {"agree": 3, "disagree": 0}, "mean_difference": -0.107, "mean_absolute_difference_as_percent_of_the_mean_size": 23.2, "mean_absolute_difference_in_changes_between_members_as_percent_of_their_mean_size": 22.9}, "ωB97M-V against r²SCAN+rVV10": {"on_each_member's_sign": {"agree": 3, "disagree": 0}, "on_each_pair's_order": {"agree": 3, "disagree": 0}, "mean_difference": 0.12, "mean_absolute_difference_as_percent_of_the_mean_size": 26.1, "mean_absolute_difference_in_changes_between_members_as_percent_of_their_mean_size": 4.3}, "RPBE against r²SCAN+rVV10": {"on_each_member's_sign": {"agree": 3, "disagree": 0}, "on_each_pair's_order": {"agree": 2, "disagree": 1}, "mean_difference": -0.243, "mean_absolute_difference_as_percent_of_the_mean_size": 52.9, "mean_absolute_difference_in_changes_between_members_as_percent_of_their_mean_size": 87.1}}}, {"quantity": "the largest rise on the whole way from the reactants to the products, any desorption included, in eV", "methods_and_checks": ["Plane-wave PAW DFT on slabs in the DFT code, with no zero-point terms. A learned potential proposed the structures, r²SCAN+rVV10 converged them, and any other method is a single point on those. This sort of step missed our check against measurements. Against 4 measured apparent activation energies, of silanes with silica's OH and of water with Al–CH₃, with zero-point terms added, r²SCAN+rVV10 was off by 0.27 eV on average (31% of their mean size), and too low in 2. On the same structures the error was 0.26 eV (30%) in HSE06-D3(BJ), 0.28 eV (33%) in rev-vdW-DF2, 0.48 eV (56%) in RPBE. Of 5 differences over 0.3 eV between those cases, r²SCAN+rVV10 had the right sign in 3, and was off by 0.45 eV (55%) on average. One reference was measured in supercritical CO₂, and one is our slope through two measured rates. No barrier of a metal precursor, or on a nitride, was checked. As a rough test of energies, one molecule's ligand exchanges in r²SCAN+rVV10 released this share of a whole cycle's measured heat, which includes the film's condensation: 72% for Al₂O₃. RPBE has no dispersion term, so can put a state that dispersion binds, as it does a large adsorbed molecule, far too high. The methods' agreement is therefore also counted without it."], "members": [{"member": "0", "note": "Its own record lists a doubt. Its largest rise ends at a product far above its lowest.", "r²SCAN+rVV10": 0.3, "HSE06-D3(BJ)": 0.17, "rev-vdW-DF2": 0.16, "RPBE": 1.6, "ωB97M-V": 0.31}, {"member": "1", "r²SCAN+rVV10": 1.27, "HSE06-D3(BJ)": 1.25, "rev-vdW-DF2": 1.13, "RPBE": 0.44, "ωB97M-V": 1.41}, {"member": "2", "note": "Its own record lists a doubt. Its step draws two distant sites together, and its energies may be far lower at a closer pair.", "r²SCAN+rVV10": 1.21, "HSE06-D3(BJ)": 1.19, "rev-vdW-DF2": 1.07, "RPBE": 0.21, "ωB97M-V": 1.23}], "agreement": {"margin": 0.03, "all methods but RPBE": {"on_each_member's_sign": {"agree": 3, "disagree": 0}, "on_each_pair's_order": {"agree": 3, "disagree": 0}}, "all methods": {"on_each_member's_sign": {"agree": 3, "disagree": 0}, "on_each_pair's_order": {"agree": 1, "disagree": 2}}, "HSE06-D3(BJ) against r²SCAN+rVV10": {"on_each_member's_sign": {"agree": 3, "disagree": 0}, "on_each_pair's_order": {"agree": 3, "disagree": 0}, "mean_difference": -0.0567, "mean_absolute_difference_as_percent_of_the_mean_size": 6.1, "mean_absolute_difference_in_changes_between_members_as_percent_of_their_mean_size": 11.3}, "rev-vdW-DF2 against r²SCAN+rVV10": {"on_each_member's_sign": {"agree": 3, "disagree": 0}, "on_each_pair's_order": {"agree": 3, "disagree": 0}, "mean_difference": -0.14, "mean_absolute_difference_as_percent_of_the_mean_size": 15.1, "mean_absolute_difference_in_changes_between_members_as_percent_of_their_mean_size": 0.0}, "ωB97M-V against r²SCAN+rVV10": {"on_each_member's_sign": {"agree": 3, "disagree": 0}, "on_each_pair's_order": {"agree": 3, "disagree": 0}, "mean_difference": 0.0567, "mean_absolute_difference_as_percent_of_the_mean_size": 6.1, "mean_absolute_difference_in_changes_between_members_as_percent_of_their_mean_size": 13.4}, "RPBE against r²SCAN+rVV10": {"on_each_member's_sign": {"agree": 3, "disagree": 0}, "on_each_pair's_order": {"agree": 1, "disagree": 2}, "mean_difference": -0.177, "mean_absolute_difference_as_percent_of_the_mean_size": 112.6, "mean_absolute_difference_in_changes_between_members_as_percent_of_their_mean_size": 237.1}}}, {"quantity": "the reaction energy, in eV", "methods_and_checks": ["Plane-wave PAW DFT on slabs in the DFT code, with no zero-point terms. A learned potential proposed the structures, r²SCAN+rVV10 converged them, and any other method is a single point on those. This sort of step missed our check against measurements. Against 4 measured apparent activation energies, of silanes with silica's OH and of water with Al–CH₃, with zero-point terms added, r²SCAN+rVV10 was off by 0.27 eV on average (31% of their mean size), and too low in 2. On the same structures the error was 0.26 eV (30%) in HSE06-D3(BJ), 0.28 eV (33%) in rev-vdW-DF2, 0.48 eV (56%) in RPBE. Of 5 differences over 0.3 eV between those cases, r²SCAN+rVV10 had the right sign in 3, and was off by 0.45 eV (55%) on average. One reference was measured in supercritical CO₂, and one is our slope through two measured rates. No barrier of a metal precursor, or on a nitride, was checked. As a rough test of energies, one molecule's ligand exchanges in r²SCAN+rVV10 released this share of a whole cycle's measured heat, which includes the film's condensation: 72% for Al₂O₃. RPBE has no dispersion term, so can put a state that dispersion binds, as it does a large adsorbed molecule, far too high. The methods' agreement is therefore also counted without it."], "members": [{"member": "0", "note": "Its own record lists a doubt. Its largest rise ends at a product far above its lowest.", "r²SCAN+rVV10": -2.88, "HSE06-D3(BJ)": -3.01, "rev-vdW-DF2": -2.4, "RPBE": -0.45, "ωB97M-V": -3.16}, {"member": "1", "r²SCAN+rVV10": 0.56, "HSE06-D3(BJ)": 0.52, "rev-vdW-DF2": 0.43, "RPBE": -0.58, "ωB97M-V": 0.71}, {"member": "2", "note": "Its own record lists a doubt. Its step draws two distant sites together, and its energies may be far lower at a closer pair.", "r²SCAN+rVV10": 0.85, "HSE06-D3(BJ)": 0.8, "rev-vdW-DF2": 0.54, "RPBE": -0.89, "ωB97M-V": 0.92}], "agreement": {"margin": 0.03, "all methods but RPBE": {"on_each_member's_sign": {"agree": 3, "disagree": 0}, "on_each_pair's_order": {"agree": 3, "disagree": 0}}, "all methods": {"on_each_member's_sign": {"agree": 1, "disagree": 2}, "on_each_pair's_order": {"agree": 0, "disagree": 3}}, "HSE06-D3(BJ) against r²SCAN+rVV10": {"on_each_member's_sign": {"agree": 3, "disagree": 0}, "on_each_pair's_order": {"agree": 3, "disagree": 0}, "mean_difference": -0.0733, "mean_absolute_difference_as_percent_of_the_mean_size": 5.1, "mean_absolute_difference_in_changes_between_members_as_percent_of_their_mean_size": 2.4}, "rev-vdW-DF2 against r²SCAN+rVV10": {"on_each_member's_sign": {"agree": 3, "disagree": 0}, "on_each_pair's_order": {"agree": 3, "disagree": 0}, "mean_difference": 0.0133, "mean_absolute_difference_as_percent_of_the_mean_size": 21.4, "mean_absolute_difference_in_changes_between_members_as_percent_of_their_mean_size": 21.2}, "ωB97M-V against r²SCAN+rVV10": {"on_each_member's_sign": {"agree": 3, "disagree": 0}, "on_each_pair's_order": {"agree": 3, "disagree": 0}, "mean_difference": -0.02, "mean_absolute_difference_as_percent_of_the_mean_size": 11.7, "mean_absolute_difference_in_changes_between_members_as_percent_of_their_mean_size": 11.5}, "RPBE against r²SCAN+rVV10": {"on_each_member's_sign": {"agree": 1, "disagree": 2}, "on_each_pair's_order": {"agree": 0, "disagree": 3}, "mean_difference": -0.15, "mean_absolute_difference_as_percent_of_the_mean_size": 123.8, "mean_absolute_difference_in_changes_between_members_as_percent_of_their_mean_size": 111.8}}}]}